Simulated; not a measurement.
{"formula": "Na3U2NpN6", "space_group": "C2/m", "property": "plasma frequency and Fermi velocity", "method": {"name": "r²SCAN", "program": "The DFT code and BoltzTraP2 26.3.1", "known_error": "In our tests on 28 metals, its plasma frequencies missed the measured ones by 13% in the median and were mostly too high, most of all in the magnets Fe and FeSn, at 1.7 and 2.6 times the measured."}, "notes": ["BoltzTraP2 interpolated the bands from 2430 irreducible k-points. The sums over the Fermi surface are at 300 K, without spin–orbit coupling. The plasma frequency is Drude's, unscreened. All electrons are taken to have one mean free path λ, which isn't calculated. Correlations that make electrons heavier are left out.", "In reality an actinide's 5f bands are much changed by spin–orbit coupling and by correlation, which are left out, so these figures are only a rough guide wherever those bands reach the Fermi level.", "These are the figures of the magnetic order that is given, and can change much with that order.", "The remaining notes are on the crystal's structure and ground state.", "A partly filled 5f shell has several states in r²SCAN, and a calculation can end in one that is up to 0.1 eV per atom above the lowest, with another gap and another ranking of the magnetic orders. In our tests, r²SCAN's volumes for metals with moments on uranium, plutonium or americium ran from 6% too small to 15% too large. In our tests against measurement, r²SCAN bound U₂N₃ too strongly, by 0.12 to 0.15 eV per atom, though it had UN's formation energy right.", "The ground state's moments on uranium and neptunium are the spins alone, without the orbital moments that spin–orbit coupling brings. The real moments on uranium and neptunium, and their order, may be quite different, and in many such metals they vanish.", "DFT can miss strong correlation in the 5f bands of uranium and neptunium, so the real states at the Fermi level may be quite different.", "r²SCAN can give a metal moments that are too large, or that the real one lacks, and can choose the wrong order."], "caution": "The crystal's structure or ground state is in some doubt; see the notes after the results.", "values": {"plasma_frequency_eV": 0.63, "rms_fermi_velocity_1e5_m_per_s": 0.76, "resistivity_times_mean_free_path_1e-16_ohm_m2": 121, "lowest_plasma_frequency_eV": 0.24, "highest_plasma_frequency_eV": 0.98, "resistivity_times_mean_free_path_along_best_axis_1e-16_ohm_m2": 60.7, "resistivity_times_mean_free_path_along_worst_axis_1e-16_ohm_m2": 400, "spin_polarisation_of_current_percent": 100}, "structure": {"cell": {"a": 15.24, "b": 3.49, "c": 6.901, "beta": 101.71}, "sites": [["Na", "2a", 0, 0, 0], ["Na", "4i", 0.3325, 0, 0.6646], ["U", "4i", 0.3332, 0, 0.1675], ["Np", "2c", 0, 0, 0.5], ["N", "4i", 0.156, 0, 0.6264], ["N", "4i", 0.1813, 0, 0.0448], ["N", "4i", 0.4827, 0, 0.2848]], "relaxed_in": "r²SCAN", "starting_structure": "a calculated one from the Alexandria database"}, "ground_state": {"method": "r²SCAN", "program": "dft", "energy_above_hull_meV_per_atom": 12, "magnetic_order": "ferromagnetic", "kind_of_order_is_decided_in_this_method": false}, "notes_on_the_results": {"notes": ["The plasma frequency is 0.98 eV along b, 0.42 at 14° from [101] and 0.24 at 28° from c, with a root mean square of 0.63.", "The resistivity times λ is 60.7 × 10⁻¹⁶ Ω m² along b, 169 at 16° from [101] and 400 at 26° from [10−1], with a harmonic mean of 121.", "The mean plasma frequency is 0.63 eV for the majority spin and 0.00 eV for the minority spin, which add in squares. In these sums the two spins have 0.39 and 0.00 states per eV and atom. With one relaxation time, the current's spin polarisation is 100%, in favour of the majority spin.", "The remaining notes are on the crystal's structure and ground state.", "The magnetic order is undecided, since the lowest states are too close to rank with confidence."]}, "run_times": {"this_property": ["r²SCAN single point with band energies, 9 runs (12 atoms, 588 k-points, spin-polarised): from 59 s (bands at 320 k-points) to 3.2 min (bands at 810 k-points) on 16 vCPUs, summing to 17 min.", "BoltzTraP2, band interpolation and Boltzmann transport, 4 runs (12 atoms, 4 bands): from 2 s (128 irreducible k-points) to 24 s (2,430 irreducible k-points) on 4 vCPUs (Intel Xeon), summing to 32 s.", "Together these used 4.7 vCPU-hours."]}}